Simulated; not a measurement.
{"formula": "Tl3POS3", "space_group": "P6_3", "property": "effective masses", "method": {"name": "r²SCAN+rVV10 without spin–orbit coupling or phonons, as the bare bands' conductivity masses, averaged over each edge's carriers at 300 K", "program": "The DFT code and BoltzTraP2 26.3.1", "known_error": "In our tests against HSE06 with spin–orbit coupling, r²SCAN's mean masses were 8% off for the electrons of 12 semiconductors and 13% off for the holes of nine, which were mostly too light."}, "notes": ["A carrier's mass is the harmonic mean over directions.", "The distance to the next band is the least at one k-point, among the states within 0.1 eV of the edge.", "Spin–orbit coupling on its heavy atoms can change the masses markedly.", "The remaining notes are on the crystal's structure and ground state.", "The gap in r²SCAN+rVV10 is typically 20 to 30% too narrow, by our tests.", "With spin–orbit coupling a gap in r²SCAN+rVV10 is usually too narrow, so it needn't be nearer the real one than the gap without."], "caution": "Some of these results are doubtful; see the notes after them.", "values": {"electron_mass_mₑ": 0.4, "electron_masses_by_direction_mₑ": {"in the ab plane": 0.28, "along c": 3.1}, "electron_density_of_states_mass_mₑ": 0.64, "effective_density_of_conduction_states_at_300_K_per_cm3": 1.3e+19, "conduction_bottom_at": "Γ", "distance_to_the_next_conduction_band_eV": 0.81, "hole_mass_mₑ": 1.6, "hole_masses_by_direction_mₑ": {"in the ab plane": 2.0, "along c": 1.1}, "hole_density_of_states_mass_mₑ": 5.4, "effective_density_of_valence_states_at_300_K_per_cm3": 3.1e+20, "valence_top_at": "L", "distance_to_the_next_valence_band_eV": 0.0}, "structure": {"cell": {"a": 8.904, "c": 6.151}, "sites": [["Tl", "6c", 0.0808, 0.3461, 0], ["P", "2b", "1/3", "2/3", 0.3838], ["O", "2b", "1/3", "2/3", 0.134], ["S", "6c", 0.1109, 0.4553, 0.4956]], "relaxed_in": "r²SCAN+rVV10", "starting_structure": "a calculated one, made by putting other elements into a structure from the Materials Project or the Crystallography Open Database and relaxing it with the learned potential PET-OMat"}, "ground_state": {"method": "r²SCAN+rVV10", "program": "dft", "energy_above_hull_meV_per_atom": 38, "magnetic_order": "none"}, "notes_on_the_results": {"notes": ["Two bands meet at the valence top, to within 5 meV.", "A check of the slopes at some points suggests that the interpolation makes the holes about 7% too light."]}, "run_times": {"this_property": ["r²SCAN+rVV10 single point with band energies, 6 runs (16 atoms, 36 k-points): from 10 s (bands at 20 k-points) to 55 s (bands at 320 k-points) on 16 vCPUs, summing to 3.1 min.", "r²SCAN+rVV10 single point with band energies (16 atoms, 36 k-points, bands at 1 k-point): 25 s on 4 vCPUs (Intel Xeon).", "BoltzTraP2, band interpolation and Boltzmann transport (16 atoms, 6 bands, 648 irreducible k-points): 15 s on 4 vCPUs (Intel Xeon).", "Together these used 52 vCPU-minutes."]}}